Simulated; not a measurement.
{"formula": "Co4Ir5", "space_group": "Immm", "property": "surface energy and work function", "of": {"face": "(0 0 1)", "termination": "half a plane of Ir, with Co2Ir at 1.84 Å beneath it as cut"}, "method": {"name": "r²SCAN on a slab", "program": "dft", "known_error": "In our r²SCAN tests on four faces of Fe and Ni, work functions were 0.25 to 1.0 eV too low, and Fe's mean surface energy matched measurement; other magnets' are untested."}, "notes": ["The slab was started in the crystal's magnetic order, and no other was tried at the face.", "The surface stress is rough: in our test on one face of a metal, it went from 0.8 to 1.9 N/m with the mesh and the thickness.", "The moments are sizes, for each element's outermost atoms, however deep those lie. Each is within a sphere whose radius is about 0.4 of its atom's shortest bond, so a change in that bond at the face changes the value by that alone.", "The cut leaves half of one plane on each side, and a face that ends in a whole plane can have very different values.", "The slab is bare and stoichiometric. A learned potential (PET-OMat) chose its cut and starting positions, from which r²SCAN relaxed it. A reconstruction may have been missed, and no other thickness was tried.", "The values leave out spin–orbit coupling.", "The remaining notes are on the crystal's structure and ground state.", "r²SCAN puts the magnetic metals Cr, Fe and Co too low in energy beside many of their compounds, so one that has been made can seem unstable, most of all where that element is among its competing phases.", "r²SCAN can give a metal moments that are too large, or that the real one lacks, and can choose the wrong order."], "structure": {"cell": {"a": 2.665, "b": 7.925, "c": 10.971}, "sites": [["Co", "8l", 0, 0.3357, 0.334], ["Ir", "2a", 0, 0, 0], ["Ir", "4g", 0, 0.3286, 0], ["Ir", "4i", 0, 0, 0.3275]], "relaxed_in": "r²SCAN", "starting_structure": "a calculated one from the Alexandria database", "slab": {"atoms": 36, "thickness_A": 11.0, "surface_cell": {"a": 2.66, "b": 15.85, "gamma": 90.0}}}, "values": {"surface_energy_J_per_m2": 2.65, "work_function_eV": 5.09, "tensile_surface_stress_averaged_over_directions_N_per_m": 1.8, "outer_atoms_move_out_from_slab_middle_A": {"Ir": -0.1}, "moment_within_spheres_of_topmost_atoms_μB": {"Co": 2.15, "Ir": 0.54}, "their_moment_within_spheres_in_the_crystal_μB": {"Co": 1.91, "Ir": 0.0}}, "ground_state": {"method": "r²SCAN", "program": "dft", "energy_above_hull_meV_per_atom": 71, "magnetic_order": "antiferromagnetic"}, "notes_on_the_results": {"notes": ["The cut breaks 37.9 Co–Ir (2.61 Å) and 23.7 Ir–Ir (2.68 to 2.72 Å) bonds per nm², for the two new faces together.", "Another cut of this face gives 2.69 J/m², as the mean of its two sides."]}, "run_times": {"this_property": ["The learned potential PET-OMat, first guess at the structure, which DFT may not use (18 atoms): 14 s on 4 vCPUs (Intel Xeon).", "The learned potential PET-OMat, screening and relaxations of candidate slabs, 3 runs (at most 96 atoms): from 45 s (1 face) to 2.0 min (13 faces) on 16 vCPUs (Intel Xeon), summing to 3.6 min.", "r²SCAN relaxation in a fixed cell, 5 runs (spin-polarised, cell with vacuum): from 73 s (18 atoms, 70 k-points, 4 steps) to 8.6 min (36 atoms, 42 k-points, 10 steps) on 16 vCPUs (Intel Xeon), summing to 21 min.", "r²SCAN single point, 8 runs (spin-polarised): from 47 s (18 atoms, 945 k-points) to 5.4 min (36 atoms, 504 k-points) on 16 vCPUs, summing to 23 min.", "r²SCAN single point (18 atoms, 924 k-points, spin-polarised): 6 s on one H100 GPU.", "Together these used 13 vCPU-hours and 6 s of an H100.", "These runs were for 5 cuts of its faces together."]}}